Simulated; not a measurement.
{"formula": "Rb2PbMgBr6", "space_group": "P2_1/c", "property": "relaxed structure and formation energy", "method": {"name": "r²SCAN+rVV10", "program": "dft"}, "notes": ["A learned potential took the relaxation's first steps, and DFT finished it. No distortion of lower symmetry was looked for, except any that an order of spins or orbitals brings, so the crystal may be unstable against one.", "The values with spin–orbit coupling rest on a further run, with no atom moved. All the others leave it out. In our tests on four compounds of Pb, formation energies lay 0.12 eV per atom below measured enthalpies on average without the coupling, and 0.03 below with it.", "The hull is built from a list of measured and predicted phases of these elements, in the same method. Most of those were relaxed by a learned potential and then loosely by DFT, which in a few left the potential's cell as it was.", "Without spin–orbit coupling, which lowers free atoms of Tl, Pb, Bi and Po, the cohesive energy is too high.", "A label such as Br1 counts that element's sites, in the structure's order.", "The formation energy is relative to bcc Rb, fcc Pb, hcp Mg and solid Br₂.", "Our list of phases has no other structure of this formula, so none was compared.", "Without spin–orbit coupling, the gap in r²SCAN+rVV10 of a halide of Tl or Pb is typically about 10% too narrow.", "With spin–orbit coupling a gap in r²SCAN+rVV10 is usually too narrow, so it needn't be nearer the real one than the gap without."], "structure": {"cell": {"a": 7.584, "b": 7.947, "c": 13.375, "beta": 124.44}, "sites": [["Rb", "4e", 0.2761, 0.0726, 0.752], ["Pb", "2a", 0, 0, 0], ["Mg", "2d", 0.5, 0, 0.5], ["Br", "4e", 0.1831, 0.009, 0.2649], ["Br", "4e", 0.2483, 0.6827, 0.0403], ["Br", "4e", 0.3617, 0.2126, 0.0404]], "relaxed_in": "r²SCAN+rVV10", "before_relaxation": {"source": "a calculated one from the Alexandria database", "space_group": "P2_1/c", "cell": {"a": 7.827, "b": 8.05, "c": 13.643, "beta": 124.76}, "sites": [["Rb", "4e", 0.2697, 0.0618, 0.7518], ["Pb", "2a", 0, 0, 0], ["Mg", "2d", 0.5, 0, 0.5], ["Br", "4e", 0.1849, 0.0128, 0.2652], ["Br", "4e", 0.2583, 0.6906, 0.0404], ["Br", "4e", 0.3537, 0.2192, 0.0415]]}}, "values": {"formation_energy_eV_per_atom": -1.632, "energy_above_hull_meV_per_atom": 22, "cohesive_energy_eV_per_atom": 3.18, "band_gap_eV": 3.69, "gap_is_direct": false, "least_direct_gap_eV": 3.94, "density_g_per_cm3": 4.41, "volume_Å3_per_atom": 33.24, "magnetic_order": "none", "formation_energy_with_spin_orbit_eV_per_atom": -1.601, "band_gap_with_spin_orbit_eV": 3.12, "least_direct_gap_with_spin_orbit_eV": 3.23, "dimensions_of_bonding": 3, "is_polar": false, "nearest_neighbours_Å": {"Mg–Br": 2.67, "Pb–Br": 2.99, "Rb–Br": 3.39}, "neighbours": {"Rb": "8 Br at 3.39 to 3.78 Å [1 more Br at 4.28 Å]", "Pb": "6 Br (2 at 2.99, 2 at 3.00 and 2 at 3.01 Å) [PbBr₆ octahedron]", "Mg": "6 Br (2 at 2.67, 2 at 2.68 and 2 at 2.69 Å) [MgBr₆ octahedron]", "Br1": "1 Mg at 2.67 Å, 1 Pb at 2.99 Å and 2 Rb at 3.42 Å", "Br2": "1 Mg at 2.68 Å, 1 Pb at 3.01 Å and 3 Rb (1 at 3.39, 1 at 3.63 and 1 at 3.78 Å)", "Br3": "1 Mg at 2.69 Å, 1 Pb at 3.00 Å and 3 Rb (1 at 3.43, 1 at 3.66 and 1 at 3.70 Å)"}, "lowest_mixture_of_other_formulas": [{"formula": "RbMgBr3", "space_group": "P6_3/mmc", "share_of_atoms": 0.417, "formation_energy_eV_per_atom": -1.848, "structure_is_by_analogy": true}, {"formula": "RbPb2Br5", "space_group": "I4/mcm", "share_of_atoms": 0.4, "formation_energy_eV_per_atom": -1.324, "structure_is_from": "the Materials Project"}, {"formula": "Rb4MgBr6", "space_group": "R-3c", "share_of_atoms": 0.183, "formation_energy_eV_per_atom": -1.931, "structure_is_from": "Alexandria"}], "energy_above_that_mixture_meV_per_atom": 22}, "notes_on_the_results": {"notes": ["Through its 6 Br, Pb shares corners with 6 Mg. Through its 6 Br, Mg shares corners with 6 Pb. That count leaves out Rb.", "No moments survive from a start with parallel spins.", "The band gap is indirect, from Γ to the zone-boundary point k = (0.5, 0, 0). The least direct gap lies at the zone-boundary point k = (0.5, 0, 0). Here k is in the reciprocal axes of the conventional cell."], "on_the_method": {"known_error": "On compounds with a large volume per atom in our tests, it missed measured formation enthalpies by 0.06 eV per atom and volumes by 1.7% on average. Its competing phases and elements may have used any of our builds. Put on one zero, their energies agreed within 0.13 meV per atom in nine of ten, but about one magnetic run in fifty ended in another state."}}, "run_times": {"relaxation_and_ground_state": ["The learned potential PET-MAD, first guess at the structure, which DFT may not use (20 atoms): 19 s on 4 vCPUs (AMD EPYC).", "r²SCAN+rVV10 single point, 2 runs (20 atoms): 11 s (18 k-points, spin-polarised) and 13 s (75 k-points) on 16 vCPUs (Intel Xeon).", "r²SCAN+rVV10 single point (20 atoms, 12 k-points): 16 s on 4 vCPUs (Intel Xeon).", "r²SCAN+rVV10 relaxation (20 atoms, 18 k-points, 5 steps): 13 s on 16 vCPUs (Intel Xeon).", "r²SCAN+rVV10 single point with band energies, 3 runs (20 atoms, 18 k-points): from 5 s (bands at 10 k-points) to 17 s (bands at 52 k-points) on 16 vCPUs, summing to 38 s.", "r²SCAN+rVV10+SOC single point with band energies, 2 runs (20 atoms, 12 k-points): 29 s (bands at 12 k-points) and 33 s (with a search for the band edges over many further k-points) on 16 vCPUs (Intel Xeon).", "Together these used 39 vCPU-minutes."]}}